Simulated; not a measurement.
{"formula": "AgFe2S3", "space_group": "Cmce", "property": "effective masses", "method": {"name": "r²SCAN without spin–orbit coupling or phonons, as the bare bands' conductivity masses, averaged over each edge's carriers at 300 K", "program": "The DFT code and BoltzTraP2 26.3.1", "known_error": "We have no test on magnets or on bands as narrow as its holes', whose masses depend strongly on the functional, and whose real carriers often hop as small polarons."}, "notes": ["A carrier's mass is the harmonic mean over directions.", "The distance to the next band is the least at one k-point, among the states within 0.1 eV of the edge.", "The moments are held in their order, which a real crystal may have lost at 300 K. Another order, even of nearly the same energy, can halve or double a heavy mass.", "Coordinates of k are in the reciprocal axes of the conventional cell.", "The remaining notes are on the crystal's structure and ground state.", "A real form can lie above another if it is made at high pressure or temperature. DFT can also misrank two forms, as r²SCAN puts rutile above anatase, and hcp Co above bcc.", "r²SCAN's large moments can open a gap in a chalcogenide or pnictide of Fe, Co or Ni that is really a metal, as FeSe is, though a real gap may also be over twice as wide.", "r²SCAN can choose the wrong magnetic order, or give one to a crystal that really has none."], "caution": "Some of these results are doubtful; see the notes after them.", "values": {"electron_mass_mₑ": 1.3, "electron_masses_by_direction_mₑ": {"along a": 0.82, "along c": 1.6, "along b": 2.1}, "electron_density_of_states_mass_mₑ": 1.4, "effective_density_of_conduction_states_at_300_K_per_cm3": 4.2e+19, "conduction_bottom_at": "zone-boundary point k = (1, 0, 0)", "distance_to_the_next_conduction_band_of_its_spin_eV": 0.03, "hole_mass_mₑ": 4.0, "hole_masses_by_direction_mₑ": {"along a": 2.8, "along c": 3.9, "along b": 7.5}, "hole_density_of_states_mass_mₑ": 3.5, "effective_density_of_valence_states_at_300_K_per_cm3": 1.7e+20, "valence_top_at": "zone-boundary point k = (1, 0, 0)", "distance_to_the_next_valence_band_of_its_spin_eV": 0.0}, "structure": {"cell": {"a": 11.589, "b": 6.589, "c": 12.943}, "sites": [["Ag", "8f", 0, 0.1451, 0.1956], ["Fe", "16g", 0.1648, 0.1592, 0.4372], ["S", "8f", 0, 0.2082, 0.876], ["S", "16g", 0.1768, 0.172, 0.6144]], "relaxed_in": "r²SCAN", "starting_structure": "a measured one from the Crystallography Open Database"}, "ground_state": {"method": "r²SCAN", "program": "dft", "energy_above_hull_meV_per_atom": 6, "magnetic_order": "antiferromagnetic"}, "notes_on_the_results": {"notes": ["The gap of these bands, 0.95 eV, is well under HSE06's, 2.21, but HSE06 can overstate the gaps of such compounds, so either may be the nearer.", "The remaining notes are on the crystal's structure and ground state.", "The crystal lies 6 meV per atom above another structure of this formula, a measured one (COD 9013697) in space group P2_1/c."]}, "run_times": {"this_property": ["r²SCAN single point with band energies, 8 runs (24 atoms, 108 k-points, spin-polarised): from 40 s (bands at 9 k-points) to 3.5 min (bands at 28 k-points) on 16 vCPUs, summing to 19 min.", "BoltzTraP2, band interpolation and Boltzmann transport (24 atoms, 28 bands, 259 irreducible k-points): 15 s on 4 vCPUs (AMD EPYC).", "Together these used 5.1 vCPU-hours."]}}